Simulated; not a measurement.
{"formula": "La6BiSb3Te2", "space_group": "C2/m", "property": "relaxed structure and formation energy", "method": {"name": "r²SCAN+rVV10", "program": "dft"}, "notes": ["A learned potential took the relaxation's first steps, and DFT finished it. No distortion of lower symmetry was looked for, except any that an order of spins or orbitals brings, so the crystal may be unstable against one.", "The values with spin–orbit coupling rest on a further run, with no atom moved. All the others leave it out.", "The hull is built from a list of measured and predicted phases of these elements, in the same method. Most of those were relaxed by a learned potential and then loosely by DFT, which in a few left the potential's cell as it was.", "Without spin–orbit coupling, which lowers free atoms of Tl, Pb, Bi and Po, the cohesive energy is too high.", "The states at the Fermi level are averaged over about 0.1 eV.", "A label such as La1 counts that element's sites, in the structure's order.", "Our list of phases has no other structure of this formula, so none was compared."], "structure": {"cell": {"a": 20.115, "b": 4.617, "c": 9.22, "beta": 103.33}, "sites": [["La", "4i", 0.1643, 0, 0.588], ["La", "4i", 0.1675, 0, 0.0779], ["La", "4i", 0.4983, 0, 0.2521], ["Bi", "2a", 0, 0, 0], ["Sb", "2c", 0, 0, 0.5], ["Sb", "4i", 0.3327, 0, 0.1674], ["Te", "4i", 0.3326, 0, 0.6655]], "relaxed_in": "r²SCAN+rVV10", "before_relaxation": {"source": "a calculated one from the Alexandria database", "space_group": "C2/m", "cell": {"a": 20.18, "b": 4.63, "c": 9.251, "beta": 103.38}, "sites": [["La", "4i", 0.1645, 0, 0.5876], ["La", "4i", 0.1678, 0, 0.0781], ["La", "4i", 0.4985, 0, 0.2529], ["Bi", "2a", 0, 0, 0], ["Sb", "2c", 0, 0, 0.5], ["Sb", "4i", 0.3328, 0, 0.1677], ["Te", "4i", 0.3326, 0, 0.6659]]}}, "values": {"formation_energy_eV_per_atom": -1.63, "energy_above_hull_meV_per_atom": 2, "cohesive_energy_eV_per_atom": 5.07, "band_gap_eV": 0.0, "states_at_fermi_level_per_eV_per_atom": 0.38, "unenhanced_sommerfeld_coefficient_mJ_per_K2_per_mol_of_atoms": 0.9, "density_g_per_cm3": 6.63, "volume_Å3_per_atom": 34.72, "magnetic_order": "none", "formation_energy_with_spin_orbit_eV_per_atom": -1.628, "band_gap_with_spin_orbit_eV": 0.0, "states_at_fermi_level_with_spin_orbit_per_eV_per_atom": 0.38, "dimensions_of_bonding": 3, "is_polar": false, "nearest_neighbours_Å": {"La–Sb": 3.22, "La–Bi": 3.28, "La–Te": 3.29}, "neighbours": {"La1": "3 Sb at 3.22 Å and 3 Te (1 at 3.29 and 2 at 3.30 Å)", "La2": "3 Sb at 3.23 Å, 1 Bi at 3.28 Å and 2 Te at 3.31 Å", "La3": "3 Sb at 3.24 Å, 2 Bi at 3.28 Å and 1 Te at 3.31 Å", "Bi": "6 La at 3.28 Å [octahedron]", "Sb1 and Sb2": "6 La at 3.22 to 3.24 Å [octahedron]", "Te": "6 La (1 at 3.29, 2 at 3.30 and 3 at 3.31 Å) [TeLa₆ octahedron]"}, "lowest_mixture_of_other_formulas": [{"formula": "La3Sb2Te", "space_group": "Immm", "share_of_atoms": 0.667, "formation_energy_eV_per_atom": -1.672, "structure_is_from": "Alexandria"}, {"formula": "La4Bi3Te", "space_group": "I4/mmm", "share_of_atoms": 0.222, "formation_energy_eV_per_atom": -1.465, "structure_is_from": "Alexandria"}, {"formula": "La2SbTe", "space_group": "R-3m", "share_of_atoms": 0.111, "formation_energy_eV_per_atom": -1.725, "structure_is_by_analogy": true}], "energy_above_that_mixture_meV_per_atom": 2}, "notes_on_the_results": {"notes": ["Through its 3 Te, La1 shares edges with 3 La, and corners with 9 La (La–Te–La 89 to 179°). Through its 2 Te, La2 shares an edge with 1 La, and corners with 8 La (La–Te–La 89 to 179°). Through its 1 Te, La3 shares corners with 5 La (La–Te–La 89 to 179°). That count leaves out Bi and Sb.", "The formation energy is relative to double hcp La, rhombohedral Bi, rhombohedral Sb and trigonal Te.", "No lower state came from starting with parallel spins."], "on_the_method": {"known_error": "On compounds with a large volume per atom in our tests, it missed measured formation enthalpies by 0.06 eV per atom and volumes by 1.7% on average. Its competing phases and elements may have used any of our builds. Put on one zero, their energies agreed within 0.13 meV per atom in nine of ten, but about one magnetic run in fifty ended in another state."}}, "run_times": {"relaxation_and_ground_state": ["The learned potential PET-MAD, first guess at the structure, which DFT may not use (12 atoms): 10 s on 4 vCPUs (Intel Xeon).", "r²SCAN+rVV10 single point (12 atoms, 25 k-points, spin-polarised): 20 s on 4 vCPUs (AMD EPYC).", "r²SCAN+rVV10 single point, 4 runs (12 atoms): from 13 s (96 k-points, light settings) to 19 s (240 k-points) on 16 vCPUs (AMD EPYC), summing to 59 s.", "r²SCAN+rVV10 relaxation (12 atoms, 96 k-points, 5 steps): 29 s on 16 vCPUs (Intel Xeon).", "r²SCAN+rVV10 single point with band energies (12 atoms, 120 k-points, bands at 178 k-points): 43 s on 16 vCPUs (AMD EPYC).", "r²SCAN+rVV10 single point with density of states (12 atoms, 80 k-points, 640-point k-mesh for the density of states): 27 s on 16 vCPUs (AMD EPYC).", "r²SCAN+rVV10+SOC single point with density of states (12 atoms, 80 k-points, 640-point k-mesh for the density of states): 2.0 min on 16 vCPUs (AMD EPYC).", "Together these used 76 vCPU-minutes."]}}